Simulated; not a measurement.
{"formula": "BiNbO4", "space_group": "Cmc2_1", "property": "refractive index and optical absorption", "method": {"name": "r²SCAN by independent particles, moved to HSE06's gap, without excitons, local fields, phonons or spin–orbit coupling", "program": "dft", "known_error": "In our tests on 54 crystals with direct gaps over 1.2 eV, it missed the refractive index measured below the gap by 3% on average, while Abbe numbers were about a quarter too high, and absorption near the edge was often only half the measured."}, "notes": ["If p, d or f levels of Bi form a band edge, spin–orbit coupling mixes them, which can brighten a weak or forbidden transition, though not one that parity forbids, and can shrink the spread between polarisations.", "The onsets share the error of HSE06's gap. In our tests on 25 oxides of early transition metals to which it gave 2 to 4 eV, HSE06 missed the measured gap, mostly an edge of absorption, by 0.4 eV on average, and was usually too wide.", "Coordinates of k are in the reciprocal axes of the conventional cell.", "The remaining notes are on the crystal's structure and ground state.", "With spin–orbit coupling a gap in r²SCAN is usually too narrow, so it needn't be nearer the real one than the gap without."], "caution": "The crystal's structure or ground state is in some doubt; see the notes after the results.", "structure": {"cell": {"a": 3.915, "b": 15.106, "c": 5.645}, "sites": [["Bi", "4a", 0, 0.1923, 0], ["Nb", "4a", 0, 0.4177, 0.0444], ["O", "4a", 0, 0.0933, 0.582], ["O", "4a", 0, 0.3009, 0.276], ["O", "4a", 0, 0.3241, 0.806], ["O", "4a", 0, 0.4805, 0.3622]], "relaxed_in": "r²SCAN", "starting_structure": "a calculated one from the Open Quantum Materials Database"}, "values": {"refractive_index_at_long_wavelengths": 2.35, "electronic_permittivity": 5.52, "refractive_index_at_589_nm": 2.45, "refractive_index_at_589_nm_by_polarisation": {"along a": 2.51, "along b": 2.41, "along c": 2.41}, "birefringence_at_long_wavelengths": 0.079, "birefringence_at_589_nm": 0.102, "abbe_number": 19, "onset_of_direct_absorption_at_1_per_μm_eV": 3.99, "onset_above_band_gap_eV": 0.36, "onset_of_direct_absorption_at_10_per_μm_eV": 4.38, "direct_absorption_at_589_nm_per_μm": 0, "efficiency_of_an_ideal_solar_cell_0.5_μm_thick_by_direct_absorption_percent": 0.0}, "ground_state": {"method": "r²SCAN", "program": "dft", "energy_above_hull_meV_per_atom": 25, "magnetic_order": "none"}, "notes_on_the_results": {"notes": ["Every transition is moved up by 0.77 eV, which makes the least direct gap 3.92 eV, as in HSE06. The band gap in HSE06 is 3.62 eV, and without phonons nothing is absorbed between the two.", "The transition across r²SCAN's least direct gap, at a point near k = (0, 0.02, 0.17), is weak: its Kane energy 2|p|²/m is 0.09 eV, as a mean over polarisations (0.26 along a, 0.00 along b and 0.00 along c). The first transition at that point whose mean Kane energy is 1 eV or more lies 0.67 eV higher.", "Some polarisation reaches 1 per μm at 3.94 eV, and at 4.21 eV all of them do, a spread of 0.27 eV. By axis, it is first reached at 3.94 eV along a, 4.21 eV along b and 4.06 eV along c.", "Up to 11 eV, the mean ε₂, smoothed, has a peak of 10 at 6.2 eV.", "Spin–orbit coupling, which is left out, narrows the band gap by 0.18 eV, but hardly changes the least direct one.", "The remaining notes are on the crystal's structure and ground state.", "The crystal lies 25 meV per atom above another structure of this formula, a measured one (COD 1532718) in space group Pnna.", "Without spin–orbit coupling, a wide gap in r²SCAN of an oxide of Bi is typically within about 10% of the measured edge of absorption."]}, "run_times": {"this_property": ["HSE06 single point with band energies (12 atoms, 48 k-points, bands at 4 k-points): 60 s on 16 vCPUs (Intel Xeon).", "r²SCAN single point with independent-particle optics, 2 runs (12 atoms, 135 k-points): 20 s (1 k-point for the optics, 30 empty bands) and 3.5 min (47 empty bands) on 4 vCPUs (AMD EPYC).", "Together these used 31 vCPU-minutes."]}}